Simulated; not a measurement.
{"formula": "Bi2MnInO6", "space_group": "P1", "property": "band gap", "method": {"name": "HSE06, without phonons or spin–orbit coupling, but for the values that name the coupling", "program": "dft", "known_error": "In our tests on 44 magnetic insulators of 3d metals, HSE06 missed the measured gap, mostly an edge of absorption, by 0.7 eV on average, and was usually too wide."}, "notes": ["The least direct gap is taken within one spin.", "HSE06's band edges were sought on its k-mesh, at points where the ground state's bands lie at or near their edges, and where its own levels pointed to a narrower gap. So a place that symmetry doesn't fix is usually taken from those bands, and is only rough.", "Excitations within a partly filled d shell can absorb light far below this gap.", "That is with the moments along c, and is only an estimate, since a magnet's band edges may be other states in the two methods.", "Coordinates of k are in the reciprocal axes of the conventional cell.", "The remaining notes are on the crystal's structure and ground state.", "r²SCAN+U can choose the wrong magnetic order, or give one to a crystal that really has none."], "structure": {"cell": {"a": 5.511, "b": 5.68, "c": 5.847, "alpha": 118.57, "beta": 117.42, "gamma": 90.43}, "sites": [["Bi", "1a", 0, 0, 0], ["Bi", "1a", 0.4708, 0.4914, 0.9851], ["Mn", "1a", 0.708, 0.1394, 0.4136], ["In", "1a", 0.2056, 0.6583, 0.4309], ["O", "1a", 0.0424, 0.361, 0.9228], ["O", "1a", 0.3578, 0.8287, 0.894], ["O", "1a", 0.406, 0.3108, 0.4162], ["O", "1a", 0.5376, 0.8396, 0.4228], ["O", "1a", 0.8498, 0.3439, 0.2939], ["O", "1a", 0.9286, 0.8873, 0.3075]], "relaxed_in": "r²SCAN+U (U = 1.7 eV on Mn)", "starting_structure": "a calculated one from the Alexandria database"}, "values": {"band_gap_eV": 2.51, "gap_type": "indirect", "valence_top_at": "Γ", "conduction_bottom_at": "zone-boundary point k = (0.5, −0.5, 0)", "least_direct_gap_eV": 2.69, "least_direct_gap_at": "near k = (0.49, 0.45, −0.22)", "band_gap_with_spin_orbit_eV": 2.5, "sizes_of_the_largest_moments_within_atomic_spheres_μB": {"Mn": 3.34}}, "ground_state": {"method": "r²SCAN+U", "program": "dft", "energy_above_hull_meV_per_atom": 49, "band_gap_eV": 1.24, "band_gap_with_spin_orbit_eV": 1.23, "magnetic_order": "ferromagnetic"}, "notes_on_the_results": {"notes": ["Both edges belong to the majority spin.", "The gap with spin–orbit coupling is HSE06's, less the 0.01 eV that the coupling takes from the gap in r²SCAN+U on this structure.", "The remaining notes are on the crystal's structure and ground state.", "The gap depends on the magnetic order: on the k-points of the final runs in r²SCAN+U, an order with opposed spins at +2.1 meV per Mn has a gap about 0.3 eV wider than the given order's."]}, "run_times": {"this_property": ["HSE06 single point with band energies (10 atoms, 60 k-points, bands at 8 k-points, spin-polarised): 61 s on 16 vCPUs (AMD EPYC)."]}}